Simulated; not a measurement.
{"defect": "interstitial Zn", "place": "0.7 Å into the amorphous SiO₂ from interface 1, amorphous InGaZnO₄ under amorphous SiO₂", "stack": "amorphous SiO₂ on amorphous InGaZnO₄ (model 2)", "series": ["interstitial Zn in a stack of amorphous SiO₂ on amorphous InGaZnO₄ (model 2), by its depth at interface 1, amorphous InGaZnO₄ under amorphous SiO₂"], "model": "The clean cell has 245 atoms and is 11.0 × 11.0 Å in the plane. It repeats 14 Å of amorphous InGaZnO₄ and 13 Å of amorphous SiO₂, with no vacuum. The periodic stack has 14 Å of amorphous InGaZnO₄ and 13 Å of amorphous SiO₂, with two abrupt interfaces and no hydrogen. Both glasses were melted and quenched together, with walls to keep their cations from mixing, on the learned potential NEP89, and then annealed on the learned potential PET-MAD, while a restraint kept the layers from polarising along the normal. This one was chosen from 8 that r²SCAN relaxed, by their energies, gaps, built-in fields and odd coordinations. r²SCAN aged it by keeping whichever of 280 local disturbances lowered it, and relaxed its atoms and its period at a fixed area. It is one model of many possible local structures.", "method": "Plane-wave PAW DFT in our DFT code, with waves that fade out about a cutoff of 510 eV and end at 561, the one k-point (¼, ¼, ¼) and 0.01 eV of Gaussian smearing. The meta-GGA r²SCAN and the screened hybrid HSE06 each relaxed all the atoms, at a fixed lattice. The learned potential PET-MAD, which knows no charge, relaxed 78 starts near this site and proposed 24 forms. Rough neutral single points, and then the relaxed states' orbitals, suggested which charges could be stable with the Fermi level between about -1.4 and 4.2 eV on HSE06's scale below. No charge past ±4 was tried, nor past ±2 in a cell that differs from the clean one only by an O atom or an added H. r²SCAN relaxed the likeliest forms, and some that were built by rule, with the charge +2, +1, 0 or −1. In each charge that it held, it also relaxed any new form among the lowest two that another learned potential found from those forms and 32 or more distortions. That search had two rounds, whose starts and forms are counted together, repeats included. The second had more and other distortions, and handed up to twice as many forms to r²SCAN. HSE06 relaxed the lowest of them and further starts, with the charge +2, +1, 0 or −1. Each charge's lowest state was then solved again, in every functional, with a free spin and a search for lower electronic states. A charge counts only if it stays at the defect. Its periodic images are removed by this study's own solution of Komsa and Pasquarello's model, with a Gaussian charge and a fitted dipole between layers of calculated permittivity, lined up at the far atoms. As a check, HSE06 relaxed each state again in a cell of twice the area, without that search. A layer's band edges are calculated apart, in the same functional on a k-mesh, and lined up by the potential at its inner atoms. They are the bulk material's, and lack a thin layer's confinement, though a monolayer's are those of the lone sheet. A crystal's have r²SCAN's shift from spin–orbit coupling, which nothing else has, and a glass's lie in the tails of its bands. No energy has vibrations or temperature.", "known_errors": "Against 10 measured levels of dangling bonds at Si and SiC under SiO₂, HSE06 was 0.58 eV off on average (28% of the gap). That failed our check, as it did no better between like cases than predicting no change. On Si its +1/0 levels were on average 0.31 eV too low (28%), and its 0/−1 levels 0.13 eV too high (12%). On SiC those of a C adatom over a second-layer C, which may not be the measured centre, were 2.01 eV too high (62%). Against 46 measured levels of main-group defects in bulk crystals, placed in the middle of such stacks' channels, HSE06 gave a value for 43, and was 0.13 eV off on average (7% of the gap). That missed our marks, but beat predicting no change between like cases. Against 24 measured levels of transition metals placed likewise, HSE06 was 0.18 eV off on average (13% of the gap). That passed our check. Against 9 measured levels in insulators, which are less surely assigned, HSE06 gave a value for 7, and was 0.54 eV off on average (8% of the insulator's calculated gap), mostly too low. That missed our marks, but beat predicting no change between like cases. Against 36 measured valence offsets at insulators, HSE06 was 0.73 eV off on average (36% of their size), mostly too low. That missed our marks, but beat predicting no change between like cases. HSE06's isotropic hyperfine couplings were a median of 22% from 9 measured ones. That missed our marks, but beat predicting no change between like cases. This stack's HSE06 barrier for holes from amorphous InGaZnO₄ into amorphous SiO₂, as a mean over its interfaces, is 0.48 eV (30%) under one laboratory's measurement. A 4×4 k-mesh moved r²SCAN's formation energies of seven defects by up to 0.03 eV (about 1%) in a stack on Si that is 12 Å wide, and a Si vacancy's by 0.18 eV (about 5%) in one of 11 Å. The search for forms had one round unless the method says two, and it can miss a lower one, above all in a glass. After one round, a harder search put some charge over 0.1 eV lower in r²SCAN in 18 of 70 random defects, by 0.55 eV on average (19% of those formation energies) and up to 1.3. After two, a third round did so in 8 of 50 others, by 0.47 eV on average (23% of those formation energies) and up to 1.0. A state with fewer than two unpaired electrons had our DFT code's light search for lower electronic states, and its standard one lowered none of 180 such states. In 139 defects, VASP's r²SCAN levels on the same structures differed by 0.02 eV on average (0.8% of the first layer's HSE06 gap).", "notes": ["In HSE06 these atoms have left their sites in the clean stack, by up to 1.6 Å: in charge 0, O120. The energies and levels of such a charge include that rearrangement.", "In HSE06's charge +2 and 0 the stack has rebonded well beyond the defect, and an atom over 5 Å away has moved by over 1 Å. Its energy and levels include that rearrangement.", "The defect may have further levels in its own layer's wider gap, since a charge whose orbital lies in the bands of amorphous InGaZnO₄ can't be kept on it here.", "At a level outside the gap of amorphous InGaZnO₄, one of the two charges would in time give its carrier to those bands. It stays at the defect here, since this thin cell's gap is wider or its own atoms hold it.", "In the cell of twice the area, the stack rearranged far from the defect in charge 0, so that gives no check."], "conventions": "Edges, levels and orbitals count from each functional's own valence edge of amorphous InGaZnO₄, where that layer comes nearest to the defect. A formation energy has the Fermi level there, and exchanges atoms with hcp Zn. A solid element has its r²SCAN structure, a dense k-mesh, and no spin unless it's Cr, Mn, Fe, Co or Ni. A hybrid's energy for a metal is a doubtful zero, as the program often warned there of an unstable state, and its search lowered Co and Ni by 0.1 to 0.3 eV an atom. Atoms keep their numbers in the clean stack. The near atoms' places count from the defect's centre, with z across the layers. Each is at its periodic image nearest that, so a bond may cross the cell's edge. An IAO charge is an atom's charge in our DFT code's intrinsic atomic orbitals. A distortion includes any shift of whole layers against each other, which so small a cell can exaggerate.", "band_edges_eV": {"HSE06": {"amorphous InGaZnO₄": {"valence": 0.0, "conduction": 2.62}, "amorphous SiO₂": {"valence": -1.43, "conduction": 6.04}}, "HISS": {"amorphous InGaZnO₄": {"valence": 0.0, "conduction": 3.55}, "amorphous SiO₂": {"valence": -1.59, "conduction": 6.95}}, "TASK": {"amorphous InGaZnO₄": {"valence": 0.0, "conduction": 2.47}, "amorphous SiO₂": {"valence": -1.66, "conduction": 6.84}}, "r²SCAN": {"amorphous InGaZnO₄": {"valence": 0.0, "conduction": 1.51}, "amorphous SiO₂": {"valence": -1.41, "conduction": 4.95}}}, "lowest held charges as the Fermi level rises through the gap of amorphous InGaZnO₄": {"HSE06": ["+2"], "HISS": ["+2", "0"], "TASK": ["+2", "0"], "r²SCAN": ["+2"]}, "charge_transition_levels": [{"charges": "+2/+1", "eV": {"HSE06": 3.38, "HISS": 4.05, "TASK": 2.53, "r²SCAN": 2.55}, "against amorphous InGaZnO₄": {"over the conduction edge": ["HSE06", "HISS", "TASK", "r²SCAN"]}, "in_HSE06": {"both_charges_can_be_the_lowest": false, "mass_weighted_distortion_angstrom_root_u": 21.5, "note": "The two charges differ in their bonds, so the distortion and any relaxation energy include that rebonding, which may have a barrier.", "note_on_the_distortion": "Its largest move is O224's, about 5 Å from the defect, and may be a rearrangement of the stack's own. The atoms within 5 Å of the defect give 13.7 Å√u.", "from the edges of amorphous InGaZnO₄, eV": {"over_valence": 3.38, "under_conduction": -0.76}, "from the edges of amorphous SiO₂, eV": {"over_valence": 4.81, "under_conduction": 2.66}, "at the fixed atoms of charge +1": {"vertical_level_eV": 1.12, "relaxation_energy_eV": 2.26}, "eV in a cell of twice the area": 3.33}}, {"charges": "+2/0", "against amorphous InGaZnO₄": {"over the conduction edge": ["HSE06", "r²SCAN"], "in the gap": ["HISS", "TASK"]}, "in_HSE06": {"both_charges_can_be_the_lowest": true, "note": "The two charges differ in their bonds, so the distortion and any relaxation energy include that rebonding, which may have a barrier.", "from the edges of amorphous InGaZnO₄, eV": {"under_conduction": -0.07}, "from the edges of amorphous SiO₂, eV": {"over_valence": 4.12, "under_conduction": 3.35}}}, {"charges": "+1/0", "against amorphous InGaZnO₄": {"in the gap": ["HSE06", "HISS", "TASK", "r²SCAN"]}, "in_HSE06": {"both_charges_can_be_the_lowest": false, "note": "The two charges differ in their bonds, so the distortion and any relaxation energy include that rebonding, which may have a barrier.", "from the edges of amorphous InGaZnO₄, eV": {"under_conduction": 0.62}, "from the edges of amorphous SiO₂, eV": {"over_valence": 3.43, "under_conduction": 4.04}, "at the fixed atoms of charge 0": {"vertical_level_eV": 0.67, "relaxation_energy_eV": 1.33}}}], "charge_states": [{"charge": "+2", "formation_energy_eV": {"HSE06": -5.52, "HISS": -6.65, "r²SCAN": -4.01}, "in_HSE06": {"net_spin_moment_mu_B": 0, "atoms": [{"atom": "Zn246", "bonds_angstrom": {"O180": 1.939, "O134": 1.986, "O233": 2.086, "O204": 2.129}, "bond_angles_degrees": [73.8, 81.1, 107.5, 113.9, 124.8, 146.7], "iao_charge": 1.55}, {"atom": "Ga8", "bonds_angstrom": {"O70": 1.846, "O85": 1.868, "O188": 1.931}, "bond_angles_degrees": [87.6, 90.3, 101.1, 111.5, 119.5, 143.6], "iao_charge": 1.02, "iao_charge_in_the_clean_stack": 1.0}, {"atom": "O238", "bonds_angstrom": {"Zn60": 1.951, "Zn57": 1.998, "In27": 2.052}, "bond_angles_degrees": [93.7, 111.0, 127.5], "iao_charge": -1.1, "iao_charge_in_the_clean_stack": -1.06}, {"atom": "In28", "bonds_angstrom": {"O241": 2.083, "O120": 2.087, "O224": 2.113, "O113": 2.307, "O106": 2.405, "O207": 2.474}, "iao_charge": 1.27, "iao_charge_in_the_clean_stack": 1.3}, {"atom": "O180", "bonds_angstrom": {"Si151": 1.636, "Zn246": 1.939, "Zn58": 2.07}, "bond_angles_degrees": [100.2, 104.9, 150.3], "iao_charge": -1.12, "iao_charge_in_the_clean_stack": -0.97}, {"atom": "In29", "bonds_angstrom": {"O90": 1.995, "O181": 2.063, "O82": 2.132, "O234": 2.133, "O75": 2.401}, "iao_charge": 1.24, "iao_charge_in_the_clean_stack": 1.25}, {"atom": "O224", "bonds_angstrom": {"Si154": 1.656, "Zn44": 1.959, "In28": 2.113}, "bond_angles_degrees": [98.9, 125.1, 135.6], "iao_charge": -1.0, "iao_charge_in_the_clean_stack": -1.04}, {"atom": "In34", "bonds_angstrom": {"O98": 2.014, "O222": 2.095, "O78": 2.101, "O183": 2.302, "O82": 2.384}, "iao_charge": 1.31, "iao_charge_in_the_clean_stack": 1.29}], "new_bonds_angstrom": {"In28–O106": 2.4, "In28–O224": 2.11, "In29–O75": 2.4, "In36–O192": 2.24, "Zn56–O77": 2.2, "O134–Zn246": 1.99, "O180–Zn246": 1.94, "O204–Zn246": 2.13, "O233–Zn246": 2.09}, "broken_bonds_angstrom": {"Ga8–O238": 2.52, "In28–O180": 3.48, "In29–O224": 3.92, "In34–O192": 3.09, "Zn56–O233": 3.05}, "largest_move_of_a_host_atom_angstrom": {"within 5 Å": 1.3, "beyond": 1.05}, "included_correction_for_periodic_images_eV": 0.17, "near_atoms_angstrom": {"Zn246": [0.04, -0.14, 0.44], "O180": [1.05, 1.52, 0.5], "O233": [-0.66], "O204": [-1.94, 0.29, 1.1], "O134": [0.73, -1.9, 1.06], "O76": [-0.87, 1.49, -1.82], "O120": [1.7, -1.31], "Si157": [-0.76, -0.06], "Zn58": [0.93, 2.08, -1.49], "In36": [0.37, -2.98, -0.76], "Zn56": [-1.11, 0.27, -3.22], "O113": [2.26, 0.82, -2.48], "Si168": [2.24, -2.15, 1.54], "Si151": [1.52, 2.87, 1.29], "O207": [3.11, -0.73, 1.42], "Si164": [-2.54, 1.11, 2.43], "Ga6": [1.77, -0.92, -3.1], "In28": [3.52, -0.41, -0.99], "O183": [1.98, 3.51, -2.35], "O241": [4.57, 1.28, -0.38], "O90": [-3.2, -4.07, -0.89], "O224": [4.77, -2.12, -0.91], "Zn44": [-4.74, -2.0], "Si154": [4.49, -3.46, 0.02], "O106": [5.03, -0.09, -2.84], "O75": [-2.09, -3.41, -4.37], "O78": [4.53, 3.02, -2.88], "O234": [-4.49, -2.57, -3.56], "In29": [-4.38, -2.81], "In34": [3.84, 4.85, -2.12], "O181": [-2.89, 4.8, -3.42], "O98": [4.58, -4.82, -0.8], "O222": [2.74, -5.22], "O82": [5.5, -5.15, -3.51], "Zn60": [5.26, -2.13, -7.41], "Zn57": [-4.07, -4.47, -7.53], "In27": [3.37, -4.71, -8.22], "O85": [-3.3, -3.51, -9.13], "O238": [5.22, -3.84, -8.35], "Ga8": [-4.45, -4.15, -10.47], "O188": [-2.91, -5.02, -11.25], "O70": [-5.27, -2.76, -11.37], "O69": [5.47, 5.41, -10.96]}}, "change of HSE06's formation energy in a cell of twice the area, eV": 0.1, "higher_forms_without_the_electronic_search": {"HSE06": [{"eV_higher": 0.07, "net_spin_moment_mu_B": 0, "new_bonds_angstrom": {"In28–O106": 2.36, "In28–O224": 2.11, "In29–O75": 2.39, "In36–O192": 2.21, "In40–O80": 2.48, "O134–Zn246": 1.99, "O180–Zn246": 1.93, "O204–Zn246": 2.15, "O233–Zn246": 2.12}, "broken_bonds_angstrom": {"In28–O180": 3.45, "In28–O207": 2.53, "In29–O224": 3.95, "In34–O192": 3.06}}], "r²SCAN": [{"eV_higher": 0.85, "net_spin_moment_mu_B": 0, "new_bonds_angstrom": {"In36–O192": 2.23, "Zn56–O77": 2.11, "O76–Zn246": 2.12, "O120–Zn246": 2.29, "O180–Zn246": 2.15, "O204–Zn246": 2.11, "O233–Zn246": 2.08}, "broken_bonds_angstrom": {"In34–O192": 3.12, "Zn56–O233": 3.1}}, {"eV_higher": 0.93, "net_spin_moment_mu_B": 0, "new_bonds_angstrom": {"In36–O192": 2.25, "Zn56–O77": 2.15, "O134–Zn246": 2.05, "O180–Zn246": 2.03, "O204–Zn246": 2.05, "O233–Zn246": 2.05}, "broken_bonds_angstrom": {"In34–O192": 2.95, "Zn56–O233": 3.1}}]}}, {"charge": "+1", "formation_energy_eV": {"HSE06": -2.14, "r²SCAN": -1.45}, "in_HSE06": {"net_spin_moment_mu_B": 1, "atoms": [{"atom": "Zn246", "bonds_angstrom": {"O120": 2.093, "O204": 2.141, "O233": 2.149, "O76": 2.158, "O180": 2.191}, "iao_charge": 1.54}, {"atom": "In28", "bonds_angstrom": {"O241": 2.181, "O120": 2.294, "O113": 2.307, "O207": 2.389, "O180": 2.391}, "iao_charge": 0.88, "iao_charge_in_the_clean_stack": 1.3}, {"atom": "In34", "bonds_angstrom": {"O98": 1.993, "O78": 2.118, "O222": 2.121, "O183": 2.193, "O82": 2.248}, "iao_charge": 1.28, "iao_charge_in_the_clean_stack": 1.29}, {"atom": "O192", "bonds_angstrom": {"Si158": 1.611, "In36": 2.211, "In23": 2.311}, "bond_angles_degrees": [93.1, 99.8, 105.8], "iao_charge": -0.89, "iao_charge_in_the_clean_stack": -0.91}, {"atom": "Zn56", "bonds_angstrom": {"O76": 1.918, "O86": 1.958, "O131": 1.998, "O77": 2.141}, "bond_angles_degrees": [84.6, 86.3, 90.7, 110.5, 130.5, 138.2], "iao_charge": 1.51, "iao_charge_in_the_clean_stack": 1.52}, {"atom": "O233", "bonds_angstrom": {"Si157": 1.62, "Zn246": 2.149, "In36": 2.172}, "bond_angles_degrees": [87.7, 93.1, 148.4], "iao_charge": -1.01, "iao_charge_in_the_clean_stack": -0.98}, {"atom": "Zn59", "bonds_angstrom": {"O71": 1.899, "O119": 1.958, "O131": 2.109, "O89": 2.126}, "bond_angles_degrees": [78.7, 95.1, 99.8, 107.4, 121.3, 131.1], "iao_charge": 1.53, "iao_charge_in_the_clean_stack": 1.53}, {"atom": "O86", "bonds_angstrom": {"Ga5": 1.877, "Ga12": 1.901, "Zn56": 1.958}, "bond_angles_degrees": [94.1, 129.6, 136.4], "iao_charge": -0.94, "iao_charge_in_the_clean_stack": -0.96}], "new_bonds_angstrom": {"In36–O192": 2.21, "Zn56–O77": 2.14, "Zn59–O89": 2.13, "Zn59–O131": 2.11, "O76–Zn246": 2.16, "O120–Zn246": 2.09, "O180–Zn246": 2.19, "O204–Zn246": 2.14, "O233–Zn246": 2.15}, "broken_bonds_angstrom": {"In34–O192": 3.14, "Zn56–O233": 3.15, "Zn59–O86": 3.05, "Zn59–O109": 2.77}, "largest_move_of_a_host_atom_angstrom": {"within 5 Å": 0.74, "beyond": 0.83}, "hirshfeld_spins": {"In28": 0.47, "O120": 0.1, "O241": 0.08}, "hyperfine_couplings_MHz": [{"atom": "In28", "isotope": "In-115", "isotropic": 10270.2, "principal_values": [10205.6, 10218.4, 10386.4]}, {"atom": "O241", "isotope": "O-17", "isotropic": -121.4, "principal_values": [-144.6, -110.0, -109.7]}, {"atom": "O120", "isotope": "O-17", "isotropic": -87.1, "principal_values": [-119.0, -71.2, -70.9]}, {"atom": "O207", "isotope": "O-17", "isotropic": -65.5, "principal_values": [-79.5, -58.5, -58.4]}], "localised_orbitals": [{"eV": 1.74, "spin": "up", "filling": 1.0, "share_on_the_near_atoms": 0.64, "largest_shares": {"In28": 0.43, "O120": 0.1, "O241": 0.09}}], "included_correction_for_periodic_images_eV": 0.05, "near_atoms_angstrom": {"Zn246": [-0.23, -0.05, -0.22], "O180": [1.26, 1.47, 0.3], "O120": [1.1, -1.09], "O204": [-1.94, 0.02, 1.07], "O134": [0.71, -1.91, 0.9], "O76": [-0.95, 1.35, -1.69], "O233": [-1.55, -1.64, -0.8], "Zn58": [0.75, 2.24, -1.61], "Si157": [-2.8, -1.02, 0.03], "In28": [2.93, 0.07, -0.68], "In36": [0.18, -2.96, -0.82], "Si168": [2.2, -2.19, 1.39], "Si151": [1.53, 2.81, 1.23], "O207": [2.98, -0.72, 1.57], "Zn56": [0.28, -3.26], "O113": [2.07, 0.97, -2.62], "Si164": [-2.49, 0.79, 2.43], "Ga6": [1.73, -0.79, -3.17], "O131": [0.14, -0.89, -4.22], "O183": [1.86, 3.6, -2.39], "O241": [4.49, 1.54, -0.32], "O77": [-1.43, 2.12, -4.32], "Si158": [-0.05, 5.05, -0.17], "O86": [-2.62, -0.37, -4.4], "O192": [1.08, -4.97, -0.77], "Ga12": [-3.19, -4.9], "O78": [4.44, 3.04, -2.93], "In23": [0.67, 5.36, -2.95], "Ga5": [-2.04, -4.89], "Zn59": [-0.2, -0.48, -6.26], "In34": [3.65, 4.84, -2.13], "O119": [0.25, 1.4, -6.56], "O98": [4.26, -5.29, -0.44], "O222": [2.58, -5.15, -3.66], "O89": [1.85, -0.63, -6.82], "O71": [-0.95, -1.78, -7.42], "O82": [5.22, -5.18, -3.41]}}, "change of HSE06's formation energy in a cell of twice the area, eV": 0.06, "higher_forms_without_the_electronic_search": {"r²SCAN": [{"eV_higher": 0.03, "net_spin_moment_mu_B": 1, "new_bonds_angstrom": {"In36–O192": 2.25, "Zn56–O77": 2.14, "O76–Zn246": 2.24, "O120–Zn246": 2.11, "O134–Zn246": 2.27, "O180–Zn246": 2.14, "O204–Zn246": 2.16, "O233–Zn246": 2.15}, "broken_bonds_angstrom": {"In28–O180": 2.51, "In34–O192": 3.08, "Zn56–O233": 3.09}}]}}, {"charge": "0", "in_HSE06": {"net_spin_moment_mu_B": 0, "atoms": [{"atom": "Zn246", "bonds_angstrom": {"O180": 1.951, "O134": 2.038, "O120": 2.043, "O204": 2.131}, "bond_angles_degrees": [79.5, 97.5, 114.9, 116.0, 119.0, 120.1], "iao_charge": 1.53}, {"atom": "In28", "bonds_angstrom": {"O241": 2.21, "Ga6": 2.822}, "bond_angles_degrees": [135.8], "iao_charge": 0.57, "iao_charge_in_the_clean_stack": 1.3}, {"atom": "O113", "bonds_angstrom": {"Ga6": 1.855, "Ga17": 1.863, "Zn58": 2.039}, "bond_angles_degrees": [96.9, 125.0, 132.3], "iao_charge": -0.9, "iao_charge_in_the_clean_stack": -0.85}, {"atom": "O120", "bonds_angstrom": {"Ga6": 1.884, "Zn246": 2.043, "Zn56": 2.09, "In36": 2.166}, "bond_angles_degrees": [92.3, 93.7, 101.6, 116.3, 125.8, 130.0], "iao_charge": -1.03, "iao_charge_in_the_clean_stack": -0.84}, {"atom": "O180", "bonds_angstrom": {"Si151": 1.625, "Zn246": 1.951, "Zn58": 2.074}, "bond_angles_degrees": [88.9, 108.7, 156.3], "iao_charge": -1.13, "iao_charge_in_the_clean_stack": -0.97}, {"atom": "O207", "bonds_angstrom": {"Si153": 1.618, "Si168": 1.636}, "bond_angles_degrees": [144.1], "iao_charge": -0.91, "iao_charge_in_the_clean_stack": -0.87}, {"atom": "In34", "bonds_angstrom": {"O98": 1.984, "O78": 2.093, "O222": 2.134, "O183": 2.181, "O82": 2.249}, "iao_charge": 1.27, "iao_charge_in_the_clean_stack": 1.29}, {"atom": "O192", "bonds_angstrom": {"Si158": 1.612, "In36": 2.164, "In23": 2.337}, "bond_angles_degrees": [92.7, 99.9, 106.6], "iao_charge": -0.89, "iao_charge_in_the_clean_stack": -0.91}], "new_bonds_angstrom": {"In36–O192": 2.16, "Zn56–O120": 2.09, "Zn59–O89": 2.16, "Zn59–O131": 1.98, "O120–Zn246": 2.04, "O134–Zn246": 2.04, "O204–Zn246": 2.13}, "broken_bonds_angstrom": {"In28–O113": 2.58, "In28–O120": 3.37, "In28–O180": 3.38, "In28–O207": 2.68, "In34–O192": 3.35, "Zn56–O233": 3.37, "Zn59–O86": 3.19, "Zn59–O109": 2.75}, "largest_move_of_a_host_atom_angstrom": {"within 5 Å": 1.68, "beyond": 1.23}, "localised_orbitals": [{"eV": 1.26, "spin": "both", "filling": 1.0, "share_on_the_near_atoms": 0.64, "largest_shares": {"In28": 0.46, "O113": 0.09}}], "included_correction_for_periodic_images_eV": 0.0, "near_atoms_angstrom": {"Zn246": [0.0, 0.0, 0.0], "O180": [1.04, 1.6, 0.38], "O134": [0.85, -1.74, 0.62], "O120": [0.22, -0.96, -1.79], "O204": [-1.84, -0.2, 1.06], "O76": [-1.03, 1.52, -1.74], "Zn58": [0.76, 2.2, -1.58], "In36": [-0.04, -2.93, -0.92], "O233": [-1.96, -2.27, -0.65], "Si157": [-2.86, -1.19, 0.09], "Zn56": [0.04, -2.98], "Si168": [2.26, -2.19, 1.26], "O113": [0.98, -2.7], "Si164": [-2.43, 0.65, 2.39], "Si151": [1.54, 2.89, 1.25], "Ga6": [1.57, -0.8, -3.09], "In28": [3.44, -0.31, -1.04], "O207": [3.19, -0.88, 1.57], "O183": [1.88, 3.61, -2.39], "Si153": [3.87, 0.0, 2.75], "O241": [4.61, 1.44, -0.35], "O192": [1.0, -4.82, -0.75], "Si158": [-0.05, 5.13, -0.13], "Ga17": [2.81, 2.32, -3.67], "O78": [4.43, 2.98, -2.94], "In23": [0.71, 5.36, -2.92], "In34": [3.7, 4.78, -2.15], "O222": [2.64, -5.13], "O98": [4.3, -5.35, -0.47], "O82": [5.27, -5.2, -3.4]}}, "higher_forms_without_the_electronic_search": {"r²SCAN": [{"eV_higher": 0.1, "net_spin_moment_mu_B": 0, "new_bonds_angstrom": {"In28–O106": 2.49, "In36–O192": 2.16, "Zn56–O120": 2.05, "Zn56–O186": 2.25, "Zn59–O89": 2.2, "O120–Zn246": 2.04, "O134–Zn246": 1.98, "O180–Zn246": 1.91, "O204–Zn246": 2.11}, "broken_bonds_angstrom": {"In28–O113": 2.52, "In28–O120": 3.47, "In28–O180": 3.39, "In28–O207": 2.81, "In33–O186": 3.16, "In34–O192": 3.15, "In36–O87": 2.78, "Zn56–O233": 3.31, "Zn59–O86": 3.22, "Zn59–O109": 2.71}}, {"eV_higher": 1.15, "net_spin_moment_mu_B": 0, "new_bonds_angstrom": {"In24–O90": 2.42, "In29–O233": 2.02, "In36–O192": 2.13, "In36–O204": 2.15, "Zn56–O77": 2.06, "Si164–Zn246": 2.3, "O204–Zn246": 1.99}, "broken_bonds_angstrom": {"In24–O77": 3.12, "In34–O192": 3.56, "In36–O87": 3.28, "In36–O233": 3.12, "Zn56–O233": 4.3, "Si164–O204": 3.77}}]}}], "charges_tried_and_not_held": {"HSE06": {"−1": "an electron lay in the stack's own empty states, wholly or in part"}, "r²SCAN": {"−1": "an electron lay in the stack's own empty states, wholly or in part"}}, "agreement_of_the_functionals": {"formation_energies_of_one_sign": "3 of 3"}, "run_times": ["r²SCAN relaxation in our DFT code, 20 runs (245 to 246 atoms): 64 to 802 s each on 16 vCPUs (AMD EPYC, AMD EPYC 9755, Intel Xeon, Intel Xeon 6975P-C).", "search of the defect's forms with the learned potential PET-MAD, 2 runs (246 atoms): 350 to 357 s each on 16 vCPUs (AMD EPYC, Intel Xeon).", "r²SCAN single point with a search for lower states in our DFT code, 4 runs (245 to 246 atoms): 119 to 202 s each on 16 vCPUs (AMD EPYC).", "r²SCAN rough single points on the proposed forms in our DFT code, 6 runs (246 atoms): 97 to 182 s each on 16 vCPUs (AMD EPYC).", "relaxations with a learned potential, and not DFT, 6 runs (246 atoms): 8 to 17 s each on one shared H100.", "HSE06 relaxation in our DFT code, 5 runs (245 to 246 atoms): 499 to 1,394 s each on 16 vCPUs (AMD EPYC, Intel Xeon, Intel Xeon Platinum 8375C).", "HSE06 single point with a search for lower states in our DFT code (245 atoms): 36 s on one H200.", "HSE06 relaxation in our DFT code, 2 runs (246 atoms): 799 to 994 s each on 32 vCPUs (AMD EPYC, AMD EPYC 9755).", "HSE06 single point with a search for lower states in our DFT code, 5 runs (246 atoms): 725 to 947 s each on 32 vCPUs (AMD EPYC).", "HISS single point with a search for lower states in our DFT code, 3 runs (246 atoms): 745 to 1,783 s each on 32 vCPUs (AMD EPYC, Intel Xeon).", "HISS single point with a search for lower states in our DFT code (245 atoms): 61 s on one H200.", "TASK single point with a search for lower states in our DFT code, 4 runs (245 to 246 atoms): 165 to 493 s each on 16 vCPUs (AMD EPYC, Intel Xeon).", "HSE06 relaxation in our DFT code (490 atoms): 28 s on one H200.", "HSE06 relaxation in our DFT code, 3 runs (491 atoms): 51 to 125 s each on one H100."]}